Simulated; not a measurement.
{"formula": "LaCrO4", "space_group": "I4_1/amd", "property": "band gap", "method": {"name": "HSE06, without phonons or spin–orbit coupling", "program": "dft", "known_error": "In our tests on 44 magnetic insulators of 3d metals, HSE06 missed the measured gap, mostly an edge of absorption, by 0.7 eV on average, and was usually too wide."}, "notes": ["HSE06 can hold up moments and open a false gap in a compound that is really a metal, as many with one d electron or a mixed valence are.", "Coordinates of k are in the reciprocal axes of the conventional cell.", "The remaining notes are on the crystal's structure and ground state.", "r²SCAN+U can choose the wrong magnetic order, or give one to a crystal that really has none."], "structure": {"origin_choice": 2, "cell": {"a": 7.437, "c": 6.504}, "sites": [["La", "4a", 0, 0.75, 0.125], ["Cr", "4b", 0, 0.25, 0.375], ["O", "16h", 0, 0.0756, 0.2065]], "relaxed_in": "r²SCAN+U (U = 1 eV on Cr)", "starting_structure": "a guess, made by putting other elements into another crystal's structure, and relaxing or resizing it with learned potentials"}, "values": {"band_gap_eV": 2.24, "gap_type": "direct", "valence_top_at": "zone-boundary point k = (1, 0, 0)", "conduction_bottom_at": "zone-boundary point k = (1, 0, 0)", "least_direct_gap_eV": 2.24, "sizes_of_the_largest_moments_within_atomic_spheres_μB": {"Cr": 0.77}}, "ground_state": {"method": "r²SCAN+U", "program": "dft", "energy_above_hull_meV_per_atom": 2, "band_gap_eV": 0.5, "magnetic_order": "antiferromagnetic"}, "run_times": {"this_property": ["HSE06 single point with band energies (12 atoms, 45 k-points, bands at 4 k-points, spin-polarised): 38 s on 16 vCPUs (AMD EPYC)."]}}